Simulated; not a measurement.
{"material": "amorphous SiO₂/largely crystalline HfO₂ with an oxide layer of B", "family": "dipole layers between amorphous silica and largely crystalline hafnia", "design": {"dopant": "B", "codopant": null, "share": 50}, "added_cations_1e14_per_cm2": {"B": 7.26}, "method": "Learned potentials made this structure. NEP89 quenched the two films, and PET-MAD relaxed them, and then, with every mass set to 25 u, melted the middle of the stack at 5000 K, held it at 3200 K for 4.5 ps, cooled it to 1400 K in 9 ps and then to 100 K, and relaxed it. r²SCAN at 500 eV (PAW, Γ point, dipole correction) then relaxed it for up to 12 steps, towards 0.12 eV/Å. Atoms tagged 0 stayed where the potentials put them, and those tagged 2 moved as one body. A threshold shift is the vacuum step of a blank, which is the same stack with a layer of HfO₂, less this stack's.", "check_against_measurements": "This method missed its check: for six elements, differences between mean shifts were 0.32 V off, where 0.25 was allowed and predicting no change gives 0.44. That supports a large change's direction, and not its size. The other quantities are unchecked. No measured shift was compared for B.", "limits": "There is no silicon channel, gate metal or fixed charge, and the layer was put at the interface by hand. The potentials have no explicit long-range electrostatics. PET-MAD's energies favour large dipoles more than r²SCAN's do, so it probably exaggerates differences between layers. The slab's free faces can set its gap.", "note": "This is one small glass. Its step scatters by about 0.8 V from glass to glass, so only the mean of many is a prediction. A state's shares are as the DFT code divides it among the atoms, and another division would give other shares.", "caution": "Some of these results are doubtful; see the notes after them.", "zero_of_the_shifts": "The blank only adds HfO₂ to HfO₂, which should shift nothing, yet its vacuum step lies 0.26 ± 0.05 V from that of the stack with no layer, for an unknown cause. So the zero of these shifts is unsure by about that much, and those from the blank were mostly more negative than the measured ones. This layer's mean shift is negative from the blank and positive from the stack with no layer, so the calculation doesn't show which way it moves a threshold.", "threshold_shift_of_all_cells_V": {"mean": -0.07, "standard_error": 0.08, "cells": 127, "mean_from_the_stack_with_no_layer": 0.189}, "r2SCAN": {"vacuum_step_hafnia_less_silica_eV": -1.958, "slab_gap_eV": 4.29, "highest_filled_state_shares": {"O": 0.93, "Si": 0.0, "Hf": 0.04, "B": 0.02}, "lowest_empty_state_shares": {"O": 0.4, "Si": 0.0, "Hf": 0.6, "B": 0.0}, "threshold_shift_V": 0.682, "largest_force_left_eV_per_angstrom": 0.099, "dopants": {"B": {"effective_coordination_number": 2.98, "oxygen_bond_angstrom": 1.372, "share_of_its_oxygens_on_Si": 0.25, "share_of_its_oxygens_on_Hf": 0.55}}, "Si_O_Si_bridges": 45, "oxygens_on_one_Si": 6, "O_O_bonds": 0}, "structure_from_the_learned_potentials": {"cell_angstrom": [10.5, 10.5, 29.0], "elements": "O O O O O O Si O Si Si Si O O O O O Si Si Si O O O O O O Si Si Si O O O Si O O O O Si O O O O Si O O O O Si Si O O Si Si O O Si O O O O O Si Si Si Si O O O Si O O O Si O O Hf O O Hf Hf Hf O O O Hf O O O O Hf O O O Hf O O Hf O O O O Hf O Hf O O Hf O O O O O O Hf Hf Hf O Hf Hf O O O Hf Hf O Hf O O O Hf O Hf O O O O O O O O Hf Hf O O Hf O O B B B B O O O B O O B O B O O B O O", "tags": "01000110010010111010110110011101111010000110111101110000110000011010101022221112112112212212212122211122122221112211111112221112121121212122221111111111111111111111", "positions_angstrom": [[2.609, 7.785, 8.44], [5.154, 3.94, 12.717], [5.663, 5.964, 8.657], [4.306, 8.141, 6.492], [8.296, 1.01, 6.328], [7.875, 7.111, 9.858], [9.714, 10.346, 12.116], [8.242, 5.737, 7.652], [5.286, 4.387, 8.591], [9.362, 4.588, 13.596], [10.488, 8.053, 6.606], [6.395, 3.799, 7.581], [2.827, 9.71, 11.955], [2.153, 3.563, 5.872], [5.115, 3.651, 10.045], [1.589, 10.051, 8.799], [1.469, 5.121, 12.128], [8.825, 5.439, 6.166], [1.336, 8.469, 9.062], [3.838, 4.085, 7.929], [5.172, 0.111, 10.703], [2.916, 4.453, 12.33], [0.274, 1.742, 6.162], [0.095, 10.122, 13.479], [6.504, 7.954, 11.819], [6.728, 1.001, 6.659], [0.624, 3.317, 6.406], [5.315, 8.074, 12.88], [6.878, 2.353, 11.249], [0.157, 0.013, 10.839], [6.477, 1.127, 8.286], [6.018, 10.475, 9.37], [0.429, 4.474, 13.191], [7.342, 9.673, 9.831], [4.272, 1.732, 12.115], [6.797, 8.0, 7.676], [0.425, 3.461, 9.596], [1.538, 8.068, 6.088], [9.853, 0.628, 8.356], [2.889, 5.972, 6.416], [6.051, 10.086, 6.235], [2.485, 8.032, 11.83], [1.267, 2.067, 9.727], [4.785, 4.361, 5.512], [5.059, 9.683, 13.157], [0.977, 4.659, 10.587], [4.253, 0.075, 12.022], [0.578, 0.633, 9.433], [9.567, 6.902, 5.868], [8.972, 1.299, 12.216], [7.67, 8.422, 10.824], [8.47, 2.656, 11.45], [9.976, 4.324, 5.836], [4.895, 9.647, 8.556], [7.15, 6.618, 8.469], [6.222, 2.207, 5.675], [5.71, 7.213, 14.192], [1.438, 8.083, 10.599], [7.487, 4.775, 5.403], [0.604, 3.731, 7.96], [3.409, 4.463, 6.395], [5.507, 8.925, 7.238], [6.265, 3.812, 5.961], [5.356, 2.895, 11.483], [3.995, 7.481, 12.104], [0.049, 7.833, 8.258], [8.506, 3.993, 12.358], [2.859, 7.511, 6.856], [9.395, 3.029, 10.125], [9.984, 9.557, 6.257], [8.839, 9.011, 11.791], [9.77, 0.587, 6.749], [8.786, 3.708, 21.583], [1.793, 8.959, 21.59], [7.037, 10.373, 22.069], [3.537, 1.313, 23.597], [0.113, 4.723, 19.887], [3.532, 1.069, 17.963], [1.945, 3.736, 19.491], [5.288, 2.46, 23.171], [7.408, 3.881, 17.716], [3.449, 3.398, 14.382], [3.542, 9.004, 23.548], [8.874, 8.974, 19.492], [8.879, 3.753, 14.886], [1.79, 6.238, 21.781], [7.039, 6.564, 23.593], [8.888, 5.652, 18.264], [7.038, 5.123, 22.067], [1.789, 3.71, 21.586], [7.905, 1.495, 16.591], [5.292, 3.706, 21.584], [3.538, 10.372, 22.072], [6.901, 5.01, 19.942], [8.788, 8.957, 21.587], [6.836, 0.962, 18.375], [0.04, 6.564, 23.595], [5.287, 0.986, 21.783], [7.039, 1.314, 23.593], [1.905, 5.058, 17.88], [0.227, 6.21, 17.783], [3.528, 2.404, 19.549], [8.788, 2.461, 23.168], [3.54, 3.755, 23.542], [3.514, 1.765, 16.106], [1.791, 7.708, 23.173], [1.789, 0.987, 21.782], [0.038, 1.315, 23.595], [3.54, 6.562, 23.593], [5.23, 10.188, 18.023], [3.411, 7.649, 19.328], [3.445, 10.178, 19.892], [0.039, 10.374, 22.071], [3.539, 5.123, 22.067], [7.173, 3.534, 15.83], [5.546, 2.689, 15.212], [5.284, 3.535, 19.465], [3.62, 6.322, 17.669], [9.765, 2.376, 18.687], [7.306, 7.69, 19.242], [7.094, 2.38, 19.77], [5.289, 7.71, 23.169], [1.789, 2.46, 23.171], [0.038, 9.005, 23.546], [5.29, 8.716, 19.37], [5.371, 7.436, 17.787], [5.313, 2.154, 17.932], [8.788, 0.984, 21.78], [1.831, 8.967, 19.458], [5.287, 8.958, 21.584], [6.842, 5.996, 18.046], [7.042, 10.112, 19.944], [5.289, 6.235, 21.778], [4.19, 6.255, 15.748], [7.036, 9.006, 23.543], [6.539, 5.638, 15.843], [7.039, 3.757, 23.545], [5.044, 4.921, 18.015], [0.036, 3.756, 23.542], [0.038, 5.124, 22.068], [8.789, 7.71, 23.172], [8.79, 6.236, 21.781], [0.095, 10.099, 19.972], [8.671, 3.86, 19.428], [10.108, 6.406, 15.946], [3.524, 4.886, 19.994], [4.177, 2.592, 15.247], [3.835, 3.928, 13.192], [1.731, 8.904, 16.612], [0.225, 1.808, 17.899], [9.658, 8.302, 14.594], [0.024, 7.776, 19.029], [1.644, 6.727, 12.507], [0.161, 9.216, 14.512], [1.534, 2.064, 18.183], [9.064, 6.175, 13.816], [9.62, 6.943, 14.802], [2.167, 9.853, 17.546], [5.448, 6.365, 15.249], [1.842, 7.6, 17.092], [8.568, 10.164, 17.806], [8.972, 0.722, 16.983], [10.303, 1.015, 16.848], [1.222, 9.262, 15.402]]}, "structure_after_r2SCAN": {"cell_angstrom": [10.5, 10.5, 29.0], "elements": "O O O O O O Si O Si Si Si O O O O O Si Si Si O O O O O O Si Si Si O O O Si O O O O Si O O O O Si O O O O Si Si O O Si Si O O Si O O O O O Si Si Si Si O O O Si O O O Si O O Hf O O Hf Hf Hf O O O Hf O O O O Hf O O O Hf O O Hf O O O O Hf O Hf O O Hf O O O O O O Hf Hf Hf O Hf Hf O O O Hf Hf O Hf O O O Hf O Hf O O O O O O O O Hf Hf O O Hf O O B B B B O O O B O O B O B O O B O O", "tags": "01000110010010111010110110011101111010000110111101110000110000011010101022221112112112212212212122211122122221112211111112221112121121212122221111111111111111111111", "positions_angstrom": [[2.609, 7.785, 8.44], [5.129, 4.137, 12.65], [5.663, 5.964, 8.657], [4.306, 8.141, 6.492], [8.296, 1.01, 6.328], [7.874, 7.151, 9.85], [9.669, 10.443, 12.045], [8.242, 5.737, 7.652], [5.286, 4.387, 8.591], [9.36, 4.799, 13.534], [10.488, 8.053, 6.606], [6.395, 3.799, 7.581], [2.765, 9.856, 11.973], [2.153, 3.563, 5.872], [5.099, 3.66, 10.032], [1.608, 10.1, 8.758], [1.435, 5.289, 12.08], [8.825, 5.439, 6.166], [1.338, 8.516, 9.019], [3.838, 4.085, 7.929], [5.006, 0.353, 10.595], [2.91, 4.67, 12.196], [0.274, 1.742, 6.162], [0.055, 10.283, 13.402], [6.507, 7.953, 11.823], [6.728, 1.001, 6.659], [0.624, 3.317, 6.406], [5.252, 8.206, 12.771], [6.867, 2.482, 11.318], [0.137, 0.046, 10.791], [6.477, 1.127, 8.286], [5.955, 10.53, 9.369], [0.434, 4.647, 13.185], [7.242, 9.727, 9.904], [4.271, 1.868, 12.201], [6.797, 8.0, 7.676], [0.401, 3.522, 9.593], [1.538, 8.068, 6.088], [9.853, 0.628, 8.356], [2.889, 5.972, 6.416], [6.051, 10.086, 6.235], [2.439, 8.182, 11.792], [1.238, 2.12, 9.75], [4.785, 4.361, 5.512], [5.077, 9.821, 13.023], [0.919, 4.754, 10.566], [4.191, 0.231, 11.983], [0.59, 0.677, 9.408], [9.567, 6.902, 5.868], [8.954, 1.402, 12.153], [7.652, 8.453, 10.824], [8.461, 2.779, 11.427], [9.976, 4.324, 5.836], [4.895, 9.647, 8.556], [7.15, 6.618, 8.469], [6.222, 2.207, 5.675], [5.49, 7.413, 14.14], [1.404, 8.191, 10.566], [7.487, 4.775, 5.403], [0.604, 3.731, 7.96], [3.409, 4.463, 6.395], [5.507, 8.925, 7.238], [6.265, 3.812, 5.961], [5.338, 3.0, 11.503], [3.966, 7.646, 11.928], [0.049, 7.833, 8.258], [8.548, 4.138, 12.3], [2.859, 7.511, 6.856], [9.357, 3.114, 10.079], [9.984, 9.557, 6.257], [8.816, 9.084, 11.771], [9.77, 0.587, 6.749], [8.598, 4.23, 21.482], [1.605, 9.481, 21.488], [6.848, 10.894, 21.967], [3.348, 1.835, 23.496], [-0.059, 5.264, 19.782], [3.373, 1.508, 17.899], [1.756, 4.167, 19.396], [5.1, 2.982, 23.07], [7.264, 4.311, 17.641], [3.384, 3.739, 14.309], [3.354, 9.526, 23.447], [8.714, 9.437, 19.403], [8.792, 4.057, 14.846], [1.601, 6.759, 21.679], [6.851, 7.085, 23.491], [8.694, 6.136, 18.178], [6.85, 5.644, 21.965], [1.601, 4.231, 21.484], [7.761, 1.934, 16.518], [5.103, 4.228, 21.483], [3.35, 10.894, 21.97], [6.734, 5.48, 19.855], [8.6, 9.478, 21.485], [6.67, 1.417, 18.278], [-0.148, 7.085, 23.493], [5.099, 1.507, 21.681], [6.85, 1.836, 23.491], [1.723, 5.438, 17.789], [0.067, 6.615, 17.761], [3.36, 2.896, 19.485], [8.599, 2.982, 23.066], [3.352, 4.276, 23.441], [3.417, 2.083, 16.009], [1.602, 8.23, 23.071], [1.601, 1.508, 21.68], [-0.15, 1.836, 23.494], [3.352, 7.083, 23.492], [5.079, 10.626, 17.935], [3.259, 8.141, 19.323], [3.234, 10.694, 19.795], [-0.15, 10.895, 21.969], [3.351, 5.644, 21.965], [7.06, 3.932, 15.756], [5.46, 3.024, 15.169], [5.132, 3.973, 19.396], [3.442, 6.704, 17.743], [9.683, 2.919, 18.565], [7.129, 8.175, 19.15], [6.954, 2.839, 19.68], [5.101, 8.231, 23.067], [1.6, 2.981, 23.069], [-0.15, 9.527, 23.444], [5.147, 9.176, 19.287], [5.175, 7.858, 17.749], [5.141, 2.597, 17.88], [8.6, 1.506, 21.679], [1.657, 9.425, 19.369], [5.099, 9.479, 21.482], [6.671, 6.446, 17.965], [6.87, 10.598, 19.854], [5.101, 6.756, 21.676], [3.987, 6.609, 15.801], [6.848, 9.527, 23.441], [6.349, 5.989, 15.82], [6.85, 4.278, 23.443], [4.906, 5.337, 17.966], [-0.153, 4.278, 23.44], [-0.15, 5.646, 21.966], [8.601, 8.231, 23.07], [8.601, 6.758, 21.679], [-0.086, 10.597, 19.87], [8.509, 4.331, 19.328], [10.044, 6.613, 15.881], [3.304, 5.408, 19.861], [4.092, 2.919, 15.175], [3.806, 4.188, 13.098], [1.611, 9.292, 16.584], [0.098, 2.269, 17.781], [9.583, 8.53, 14.595], [-0.168, 8.238, 18.967], [1.617, 6.892, 12.505], [0.089, 9.437, 14.463], [1.412, 2.492, 18.062], [9.084, 6.405, 13.702], [9.582, 7.158, 14.732], [2.036, 10.285, 17.462], [5.219, 6.664, 15.249], [1.675, 8.02, 17.149], [8.406, 10.592, 17.705], [8.82, 1.154, 16.903], [10.15, 1.446, 16.775], [1.134, 9.57, 15.353]]}, "notes_on_the_results": {"known_limit": "The melt's height was fixed by an assumed volume for each oxide, mostly near its crystal's, so the added thickness largely repeats that input, and says little about which volumes suit a glass. Also, the blank's own HfO₂ opens about two Si–O–Si bridges a cell, and leaves about four more oxygens on one Si, so a gain in bridges against the blank needn't mean that a layer makes any. "}, "run_times": ["melt and quench of 2 cells with the learned potential PET-MAD, 64 runs (164 atoms): 2,351 to 4,803 s each on 4 vCPUs (AMD EPYC, Intel Xeon).", "r²SCAN relaxation, 128 runs (164 atoms): 96 to 655 s each on 16 vCPUs (AMD EPYC, Intel Xeon).", "HSE06 single point, 4 runs (164 atoms): 414 to 902 s each on 16 vCPUs (AMD EPYC, Intel Xeon)."]}